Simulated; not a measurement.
{"formula": "Cr3Ga", "space_group": "Pm-3n", "property": "relaxed structure and ground state", "method": {"name": "revPBE", "program": "dft", "in_general": "The crystal is relaxed with density functional theory in a plane-wave PAW code, using revPBE, a GGA functional, with spin. DFT starts from a learned potential's guess (PET-MAD or PET-OMat) where that lies near the starting structure, and from the starting structure too where the guess goes far. A few collinear magnetic orders are tried wherever a moment survives, and the relaxation keeps the starting symmetry unless such an order lowers it. All this is at 0 K, for perfectly ordered crystals, without zero-point energy, spin–orbit coupling, a Hubbard U or long-range dispersion forces."}, "structure": {"cell": {"a": 4.617}, "sites": [["Cr", "6c", 0.25, 0, 0.5], ["Ga", "2a", 0, 0, 0]], "relaxed_in": "revPBE", "starting_structure": "a measured one from the Crystallography Open Database", "before_relaxation": {"space_group": "Pm-3n", "cell": {"a": 4.652}, "sites": [["Cr", "6c", 0.25, 0, 0.5], ["Ga", "2a", 0, 0, 0]]}}, "values": {"volume_Å3_per_atom": 12.3, "density_g_per_cm3": 7.62, "formation_energy_eV_per_atom": -0.015, "band_gap_eV": 0.0, "magnetic_order": "none"}, "measured": ["Measured at an unlisted temperature: a = 4.652 Å (Girgis, Journal of the Less-Common Metals 65, 1, 1979; COD 1524415). The relaxed volume is 2.2% smaller."], "notes_on_the_results": {"notes": ["Relaxed Cr₃Ga: space group Pm-3n, 8 atoms in the primitive cell, 12.30 Å³ per atom, 7.62 g/cm³", "Neighbours: Cr has 10 Cr (2 at 2.31 and 8 at 2.83 Å) and 4 Ga at 2.58 Å. Ga has 12 Cr at 2.58 Å [icosahedron]. The shortest Ga–Ga distance is 4.00 Å.", "Formation energy: −0.015 eV per atom, from antiferromagnetic bcc Cr (space group Im-3m) and α-Ga (space group Cmce).", "Magnetism: no moments. No lower state came from starting with parallel or opposed spins.", "Band gap (revPBE): none, so it is a metal. The density of states at the Fermi level, averaged over about 0.1 eV, is 0.73 per eV per atom."]}, "run_times": {"this_calculation": ["revPBE single point, 19 runs: from 6 s (8 atoms, 500 k-points, light settings) to 59 s (16 atoms, 250 k-points, spin-polarised, light settings) on 4 vCPUs, summing to 6.2 min.", "revPBE relaxation (8 atoms, 500 k-points, 6 steps): 17 s on 4 vCPUs (Intel Xeon).", "revPBE relaxation, 4 runs (spin-polarised): from 8 s to 16 s (both of those: 8 atoms, 500 k-points, 6 steps) on 16 vCPUs, summing to 52 s.", "revPBE single point with band energies, 2 runs (8 atoms, 500 k-points, bands at 91 k-points): 11 s each on 4 vCPUs (Intel Xeon).", "Together these used 41 vCPU-minutes."]}}